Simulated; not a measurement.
{"formula": "NbRuSi", "space_group": "Pnma", "property": "Bader charges", "method": {"name": "r²SCAN, with Bader's analysis of the density", "program": "our DFT code", "known_error": "In our tests on over 100 crystals, our DFT code's and VASP's mean charges of an element differed by 0.01 e in the median, and by about 0.3 e at most, in perchlorates, where our DFT code's match a calculation with all the electrons."}, "notes": ["A Bader charge is not an oxidation state: in a salt it's usually smaller, and in an alloy it also counts how the atoms share the space.", "Our own script averages the atoms' charges, and gives any maximum of the density on a bond between two like atoms of a non-metal or metalloid to those atoms.", "Electrons between the atoms, as in an electride, count as an atom's unless the density has a maximum there."], "values": {"mean_charges_e": {"Nb": 1.26, "Ru": -1.1, "Si": -0.16}, "mean_basin_volumes_Å3": {"Nb": 13.7, "Ru": 17.4, "Si": 13.1}}, "structure": {"cell": {"a": 6.345, "b": 3.843, "c": 7.255}, "sites": [["Nb", "4c", 0.0194, 0.25, 0.183], ["Ru", "4c", 0.1509, 0.25, 0.5635], ["Si", "4c", 0.2751, 0.25, 0.8791]], "relaxed_in": "r²SCAN", "starting_structure": "a calculated one from the Open Quantum Materials Database"}, "ground_state": {"method": "r²SCAN", "program": "our DFT code", "energy_above_hull_meV_per_atom": 0, "magnetic_order": "none"}, "run_times": {"this_property": ["Our DFT code, r²SCAN single point with Bader charges (12 atoms, 500 k-points): 69 s on 4 vCPUs (AMD EPYC)."]}}